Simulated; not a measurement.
{"formula": "YMg3Ni8", "space_group": "R3m", "property": "plasma frequency and Fermi velocity", "method": {"name": "r²SCAN", "program": "The DFT code and BoltzTraP2 26.3.1", "known_error": "In our tests on 28 metals, its plasma frequencies missed the measured ones by 13% in the median and were mostly too high, most of all in the magnets Fe and FeSn, at 1.7 and 2.6 times the measured."}, "notes": ["BoltzTraP2 interpolated the bands from 144 irreducible k-points. The sums over the Fermi surface are at 300 K, without spin–orbit coupling. The plasma frequency is Drude's, unscreened. All electrons are taken to have one mean free path λ, which isn't calculated. Correlations that make electrons heavier are left out."], "caution": "The crystal's structure or ground state is in some doubt; see the notes after the results.", "structure": {"cell": {"a": 4.835, "c": 23.83}, "sites": [["Y", "3a", 0, 0, 0], ["Mg", "3a", 0, 0, 0.1281], ["Mg", "3a", 0, 0, 0.4974], ["Mg", "3a", 0, 0, 0.6175], ["Ni", "3a", 0, 0, 0.311], ["Ni", "3a", 0, 0, 0.8119], ["Ni", "9b", 0.1665, 0.8335, 0.397], ["Ni", "9b", 0.1681, 0.8319, 0.8936]], "relaxed_in": "r²SCAN", "starting_structure": "a calculated one from the Alexandria database"}, "values": {"plasma_frequency_eV": 3.33, "rms_fermi_velocity_1e5_m_per_s": 2.36, "resistivity_times_mean_free_path_1e-16_ohm_m2": 11.2, "lowest_plasma_frequency_eV": 3.02, "highest_plasma_frequency_eV": 3.48, "resistivity_times_mean_free_path_along_best_axis_1e-16_ohm_m2": 10.7, "resistivity_times_mean_free_path_along_worst_axis_1e-16_ohm_m2": 12.4}, "ground_state": {"method": "r²SCAN", "program": "dft", "energy_above_hull_meV_per_atom": 15, "magnetic_order": "none", "kind_of_order_is_decided_in_this_method": false}, "notes_on_the_results": {"notes": ["The plasma frequency is 3.48 eV in the ab plane and 3.02 along c, with a root mean square of 3.33. On their own k-mesh, these sums have 1.02 states per eV and atom at the Fermi level.", "The resistivity times λ is 10.7 × 10⁻¹⁶ Ω m² in the ab plane and 12.4 along c, with a harmonic mean of 11.2.", "The remaining notes are on the crystal's structure and ground state.", "The magnetic order is undecided, since the lowest states are too close to rank with confidence."]}, "run_times": {"this_property": ["r²SCAN single point with band energies (12 atoms, 256 k-points, bands at 58 k-points): 30 s on 4 vCPUs (AMD EPYC).", "r²SCAN single point with band energies, 2 runs (12 atoms, 256 k-points): 14 s (bands at 144 k-points) and 37 s (bands at 320 k-points) on 16 vCPUs (AMD EPYC).", "BoltzTraP2, band interpolation and Boltzmann transport, 2 runs (12 atoms): 3 s (8 bands, 58 irreducible k-points) and 4 s (9 bands, 144 irreducible k-points) on 4 vCPUs (AMD EPYC).", "Together these used 16 vCPU-minutes."]}}